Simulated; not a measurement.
{"step": "Ni(CH2CHCH2)* → Ni(CH2CCH2)* + H*", "face": "NiSi₂(111)", "about": "Part of a network of reactions for the thermal atomic layer deposition of NiSi2 on itself. The slab was cut from the crystal at rev-vdW-DF2's lattice (a = 5.437 Å), and is 10.9 Å thick, with its lowest 50% of atoms held and Si outermost. In rev-vdW-DF2 it had the lowest surface energy of 18 endings of 9 low-index faces that aren't polar, each in its smallest cell, at chemical potentials midway between those of the film's equilibria with its two neighbouring solids. In rev-vdW-DF2's tests of this slab with Cl, CO and an adatom, a finer k-mesh than the energies' moved an energy of adsorption by up to 0.02 eV (2.5%), a wider cell (where the site was the same) by 0.009 eV (1.1%), and more held layers by 0.01 eV (1.2%), where the percentages are of those energies' mean size.", "method": "Plane-wave PAW DFT in our DFT code. rev-vdW-DF2 made the structures and vibrations, from starts that learned potentials proposed, and r²SCAN+rVV10, optB88-vdW and RPBE are single points on those structures. optB88-vdW is close kin to rev-vdW-DF2, so their agreement shows little, and RPBE has no dispersion, so it binds large fragments too weakly. A star marks what is adsorbed. Each fragment is alone in its cell on a clean face, where a film that grows is crowded and rough. Energies are electronic, with no zero-point energy unless they say so. The slab is Ni36Si72, with its lowest 54 atoms held, in a cell of 1.15 nm² by 27.5 Å, with a dipole correction. Its k-mesh is 2×2 shifted for structures and 3×3 shifted for energies, which are extrapolated from a Gaussian smearing of 0.2 eV. Each energy had a search for lower electronic states. rev-vdW-DF2's also tested for a magnet, and the other methods have spin only where it found one. Wavenumbers are with the slab held still, so by the reduced mass the stretch of a bond to one of its atoms is too low, by up to about half where that atom is much the lighter. Reactants and products are each at their lowest found, and apart, from runs that aren't among those timed here. Atoms count as bonded within 1.22 times the sum of their covalent radii plus 0.1 Å, and hollows of different stacking aren't told apart.", "search": "The learned potential PET-MAD began 18 scans and 40 guesses with the bonds half made, and refined the lowest, which it also tried at 24 other places. Another learned potential climbed from 32 copies of the lowest tops. DFT tried 1 of the lowest paths, and a lower one may exist. Moves between sites and conformers are taken to be faster than the step. One calculator jumped between all these structures, which is the likely cause of any warning on its trajectory's energy.", "known_errors": ["Against 15 barriers of small molecules on Ru, Rh, Ir and NiAl, derived from measurements (three are those of functionals that match molecular beams, one of them RPBE), the mean absolute error was 0.41 eV (46% of the mean size) in rev-vdW-DF2, 0.50 (55%) in r²SCAN+rVV10, 0.35 (39%) in optB88-vdW and 0.16 (18%) in RPBE. On average rev-vdW-DF2 put the 7 from the gas 0.56 eV (77%) too low, the 5 splittings on the surface 0.29 eV (31%) too low and the 3 recombinations 0.28 eV (22%) too high. In rev-vdW-DF2, 29 differences between them of over 0.2 eV (0.87 on average) were 58% off, and 86% had the right sign. So rev-vdW-DF2 missed our pass mark (0.2 eV and 25%, with differences under 50% off and 85% right in sign). RPBE met it. Trends between faces are barely tested. No measured case had a halogen, a precursor or a large ligand, or was on Mo or a silicide.", "In all 26 whole reactions that were checked against tabulated enthalpies (of metal halides, carbonyls and RuO₄), all four methods put the way from the gaseous precursor to the film too far uphill, by a mean 1.6 to 1.9 eV a molecule (47% to 57% of the mean size). Their spread doesn't show this error, and how it's shared among the steps is unknown.", "A random 162 steps were searched again on PET-MAD alone, about three times as hard and from another seed. In rev-vdW-DF2 its top was over 0.1 eV lower (about 14% of a typical barrier) in 24, and that much higher in 11. Only 10 of the lower ones were converged saddles that lead to the products, and those were at most 0.5 eV lower.", "As a test of the program alone, VASP made r²SCAN+rVV10 single points on the same structures for 1099 steps of smaller fragments without spin. Its barriers differed from our DFT code's by a mean 0.004 eV (0.6% of their mean size), and by at most 0.03."], "outcome": "The top is a saddle that was converged on DFT's forces, with a negative curvature along its mode. DFT relaxations from its two sides gave the structures before and after it. Those could stop at 0.05 eV/Å, so either may be a shelf and no true minimum.", "top_above_the_reactants_eV": {"rev-vdW-DF2": 1.73, "r²SCAN+rVV10": 1.83, "optB88-vdW": 1.74, "RPBE": 1.71, "range": "0.12 eV, 7% of their mean size (0.10 eV without RPBE)"}, "reaction_energy_eV": {"rev-vdW-DF2": 0.79, "r²SCAN+rVV10": 0.78, "optB88-vdW": 0.77, "RPBE": 0.88, "range": "0.11 eV, 14% of their mean size (0.02 eV without RPBE)", "signs": "agree"}, "rates": {"about": "By transition-state theory, at kT/h over the highest in free energy of the top and the two sides, with no tunnelling, diffusion or count of equivalent paths. Where two fragments meet, a constant is per site, and is to be multiplied by both coverages. The adsorbate's atoms vibrate harmonically on a rigid slab, with imaginary modes and those under 50 cm⁻¹ raised to that, which understates the entropy of what is loosely bound.", "°C": [200, 300, 400], "forward": {"rev-vdW-DF2_zero_point_change_to_the_top_eV": -0.2, "rev-vdW-DF2_prefactor_over_the_top_at_300_°C_per_s": "2.8e+13", "log10_rate_constant_per_s": {"rev-vdW-DF2": [-3.0, -0.1, 2.0], "r²SCAN+rVV10": [-4.1, -0.9, 1.3], "optB88-vdW": [-3.1, -0.1, 2.0], "RPBE": [-2.7, 0.2, 2.2], "range": [1.4, 1.1, 0.9], "range_without_RPBE": [1.1, 0.8, 0.7]}}, "backward": {"rev-vdW-DF2_zero_point_change_to_the_top_eV": -0.06, "rev-vdW-DF2_prefactor_over_the_top_at_300_°C_per_s": "6.4e+13", "log10_rate_constant_per_s": {"rev-vdW-DF2": [4.4, 6.1, 7.3], "r²SCAN+rVV10": [3.1, 5.1, 6.4], "optB88-vdW": [4.0, 5.8, 7.1], "RPBE": [5.5, 7.1, 8.1], "range": [2.4, 2.0, 1.7], "range_without_RPBE": [1.3, 1.0, 0.9]}}}, "in_rev-vdW-DF2": {"apart": {"Ni(CH2CHCH2)*": "Ni to 3 Ni and 4 Si; C to 1 Si", "Ni(CH2CCH2)*": "Ni to 3 Ni and 4 Si; C to 1 Si (×2)", "H*": "H to 1 Si"}, "along_the_path": {"before": {"eV_against_the_top_on_the_structures_mesh": -1.73, "parting_C5–H6_Å": 1.09, "bonded": "Ni to 3 Ni and 4 Si; C to 1 Si"}, "top": {"eV_against_the_top_on_the_structures_mesh": 0.0, "parting_C5–H6_Å": 2.04, "bonded": "Ni to 3 Ni and 4 Si; C to 1 Si"}, "after": {"eV_against_the_top_on_the_structures_mesh": -0.04, "parting_C5–H6_Å": 2.46, "bonded": "Ni to 2 Ni and 4 Si; H to 1 Si; C to 1 Si"}}, "at_the_top": {"bonds_to_the_slab_Å": {"Ni1–Si(s)": [2.27, 2.3, 2.32, 2.53], "Ni1–Ni(s)": [2.59, 2.65, 2.76], "C7–Si(s)": [1.92]}, "own_bonds_Å": {"C2–H3": 1.09, "C2–H4": 1.1, "Ni1–C5": 1.94, "C2–C5": 1.33, "Ni1–H6": 1.49, "C5–C7": 1.5, "C7–H8": 1.11, "C7–H9": 1.1}, "bader_charge_e": -0.91, "bader_charges_e": {"Ni1": -0.07, "C2": -0.04, "H3": 0.02, "H4": 0.02, "C5": -0.19, "H6": -0.1, "C7": -0.62, "H8": 0.04, "H9": 0.03}, "work_function_eV": {"clean": 4.74, "with_it": 4.63}, "d_band_centre_of_the_bonded_atoms_when_clean_eV": -2.67, "largest_move_of_a_slab_atom_Å": 0.15, "wavenumbers_cm-1": "469i 60 105 130 146 191 240 281 357 399 460 572 624 693 855 896 1019 1056 1093 1340 1381 1593 1895 2896 2952 3003 3105", "structure_Å": "Ni1 0.00 0.00 0.74; C2 1.05 -0.66 3.41; H3 1.35 0.37 3.56; H4 1.34 -1.39 4.17; C5 0.35 -1.06 2.34; H6 -0.91 0.47 1.83; C7 -0.09 -2.45 2.04; H8 -1.15 -2.63 2.31; H9 0.53 -3.23 2.51; Si(s) -0.06 -0.12 -1.58; Ni(s) -1.94 -1.25 -0.76; Ni(s) -0.04 2.10 -0.78; Ni(s) 1.83 -1.23 -0.73; Si(s) -1.97 0.98 0.07; Si(s) -0.05 -2.45 0.12; Si(s) 1.92 1.02 0.08"}}, "run_times": ["a search for a fragment's poses with the learned potential PET-MAD (117 atoms): 352 s on 16 vCPUs (AMD EPYC).", "a search for a step's saddles with the learned potential PET-MAD (117 atoms): 1,511 s on 16 vCPUs (AMD EPYC).", "rev-vdW-DF2 search for a saddle and its ends in our DFT code, with the learned potential PET-MAD choosing the steps (117 atoms): 780 s on 16 vCPUs (AMD EPYC).", "rev-vdW-DF2 relaxation of a slab in our DFT code (108 atoms): 33 s on 16 vCPUs (AMD EPYC).", "rev-vdW-DF2 single point on a slab in our DFT code, with a search for lower electronic states, 3 runs (108 to 117 atoms): 26 to 358 s each on 16 vCPUs (AMD EPYC).", "r²SCAN+rVV10 single point on a slab in our DFT code, with a search for lower electronic states, 2 runs (108 to 117 atoms): 128 to 229 s each on 16 vCPUs (AMD EPYC).", "optB88-vdW single point on a slab in our DFT code, with a search for lower electronic states, 2 runs (108 to 117 atoms): 47 to 63 s each on 16 vCPUs (AMD EPYC).", "RPBE single point on a slab in our DFT code, with a search for lower electronic states, 2 runs (108 to 117 atoms): 45 s each on 16 vCPUs (AMD EPYC).", "searches for saddles and their ends with a learned potential, and not DFT (117 atoms): 33 s on one shared H100.", "rev-vdW-DF2 force constants of an adsorbate by finite differences in our DFT code, 2 runs (117 atoms): 427 to 575 s each on 16 vCPUs (AMD EPYC)."]}